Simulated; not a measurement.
{"material": "amorphous Ga₄₃In₂₆Zn₁₈Sn₁₃ oxide", "family": "amorphous oxide semiconductors", "design": {"base": "Ga", "second": "In", "second_percent": 26, "third": "Sn", "third_percent": 13, "fourth": "Zn", "fourth_percent": 18}, "nominal_atomic_percent": {"Ga": 17.37, "In": 10.51, "O": 59.6, "Sn": 5.25, "Zn": 7.27}, "method": "One cell of this glass, which learned potentials quenched from the melt and DFT then relaxed. One cell's values scatter about the glass's. Springs kept the hot anions from pairing. So fast a quench leaves more disorder than a real glass has, and the composition may really crystallise or unmix. VASP then calculated the cells in r²SCAN+rVV10 at one k-point, without spin. A cell counts as relaxed if no force is over 0.15 eV/Å. A learned potential proposes how the ions follow a strain or a field, and directions in which it slides are pinned. That can leave one cell's modulus a fifth too high. The moduli are Voigt's averages, an upper bound. Neighbours are counted within 1.32 times the cation's usual distance to its three nearest anions, and their means are over the cations. The mean bond length averages each kind of bond's median. The formation energy is from the elements' crystals and molecules, whose runs had their own cutoff and k-meshes, with no correction. The electrons' responses are plain r²SCAN's. ε∞ is from our DFT code, by perturbation theory on a 3×3×3 mesh, with the cells as VASP had relaxed them. The ions' part of κ is VASP's, with Born charges from a finite field at one k-point. The spectrum is VASP's, of independent electrons on a 3×3×3 mesh, with the empty bands raised by HSE06's shift. Tauc's line is fitted where α is 30,000 to 200,000 per cm, and no gap is given where it ends well below the cells' lowest transitions. The index is at 633 nm, from our DFT code's ε∞, with that spectrum's dispersion.", "check_against_measurements": {"summary": "Against measurements on dense films and bulk glasses of oxides and oxynitrides, this method's mean error, and its root-mean-square error in a change, were: density 1% low and 5% (45 cases); Young's modulus 18% low and 21% (29 cases); index 1% high and 3% (34 cases); dielectric constant κ 3% low and 37% (76 cases); Tauc gap 13% low and 23% (31 cases, and 1 with no value). Over amorphous materials of all sorts, they were 1% high and 2% for 50 bond lengths, and 1% high and 13% for 53 coordination numbers. No formation energy or thermal conductivity was compared. Those cases had ε∞ from VASP's finite field at one k-point, so the index and κ with our DFT code's ε∞ haven't been compared with measurements.", "properties": {"density": {"bar": "met", "least_change_taken_as_resolved": "12%"}, "Young's modulus": {"bar": "missed, with an error in a change of 21% (23% among films), against a bar of 11% and 64% for predicting no change", "least_change_taken_as_resolved": "26%"}, "refractive index": {"bar": "missed, with an error in a change of 4.1% among films, against a bar of 3.5% and 19% for predicting no change", "least_change_taken_as_resolved": "7%"}, "dielectric constant κ": {"bar": "missed, with an error in a change of 37% (45% among films), against a bar of 15% and 90% for predicting no change", "least_change_taken_as_resolved": "57%"}, "mean bond length": {"bar": "missed, with an error in a change of 2.7% among films, against a bar of 2% and 22% for predicting no change", "least_change_taken_as_resolved": "4%"}, "mean coordination number": {"bar": "missed, with an error in a change of 13% (15% among films), against a bar of 10% and 69% for predicting no change", "least_change_taken_as_resolved": "17%"}}}, "atoms_in_the_cell": {"Ga": 18, "In": 10, "O": 59, "Sn": 5, "Zn": 7}, "density_g_per_cm3": 5.827, "youngs_modulus_gpa": 113.224, "mean_coordination": 4.9, "mean_bond_length_angstrom": 2.004, "formation_energy_ev_per_atom": -1.845, "static_dielectric_constant": 13.138, "refractive_index": 2.024, "bulk_modulus_gpa": 115.294, "shear_modulus_gpa": 42.364, "electronic_dielectric_constant": 3.927, "hse06_gap_between_levels_at_gamma_ev": 2.855, "failures": [], "structure_from_the_learned_potential": {"cubic_cell_side_angstrom": 10.806, "positions_angstrom": {"Ga": [[2.801, 8.289, 3.181], [0.025, 5.805, 5.971], [7.025, 5.494, 9.744], [10.542, 1.676, 10.031], [5.504, 4.348, 5.494], [5.637, 8.011, 8.228], [2.782, 5.406, 4.106], [10.444, 8.983, 0.458], [9.518, 4.612, 0.746], [2.976, 7.373, 6.465], [0.737, 9.414, 8.315], [5.492, 7.753, 1.1], [3.813, 4.211, 7.722], [4.663, 2.773, 2.886], [4.615, 0.267, 4.298], [2.259, 6.259, 9.284], [1.341, 6.184, 1.227], [0.718, 3.712, 8.052]], "In": [[2.071, 2.733, 5.398], [6.685, 5.127, 2.762], [9.912, 1.429, 6.452], [7.467, 2.377, 0.512], [3.113, 1.653, 9.605], [5.724, 10.435, 10.051], [10.378, 7.643, 3.203], [1.525, 2.902, 1.77], [7.345, 9.867, 2.617], [4.352, 4.497, 0.558]], "O": [[10.302, 2.369, 8.343], [6.349, 7.165, 2.759], [8.765, 5.72, 10.311], [1.318, 9.544, 1.115], [7.384, 8.354, 5.707], [0.273, 3.973, 6.267], [2.395, 2.952, 7.6], [3.514, 2.742, 1.391], [1.74, 6.281, 5.602], [9.372, 9.3, 2.142], [1.9, 10.584, 9.209], [7.753, 1.32, 6.968], [9.89, 0.06, 10.67], [9.879, 6.038, 4.372], [1.771, 8.767, 6.863], [5.336, 0.36, 5.976], [0.992, 8.945, 3.857], [3.923, 0.163, 0.212], [6.048, 3.484, 1.509], [9.629, 6.467, 7.168], [9.231, 2.621, 4.716], [1.757, 7.989, 9.539], [1.873, 6.63, 2.896], [1.359, 2.361, 10.478], [6.895, 9.514, 8.238], [5.689, 9.471, 3.811], [10.038, 10.37, 7.558], [3.75, 7.246, 4.47], [4.917, 1.083, 8.662], [4.755, 8.07, 6.617], [3.096, 10.077, 3.872], [8.085, 1.11, 2.116], [1.469, 3.959, 3.751], [2.785, 5.861, 0.186], [3.74, 8.289, 1.492], [4.339, 4.775, 3.012], [3.681, 4.474, 5.653], [9.467, 2.813, 0.273], [6.746, 6.546, 8.275], [6.394, 3.448, 4.187], [6.998, 3.646, 9.585], [0.974, 0.994, 5.658], [0.705, 5.306, 8.977], [5.843, 6.056, 0.3], [0.528, 1.343, 2.615], [0.426, 4.611, 1.343], [5.783, 1.174, 3.096], [6.592, 9.223, 0.778], [10.034, 8.558, 9.471], [7.368, 0.955, 9.783], [5.593, 3.676, 7.193], [3.626, 1.95, 4.234], [6.498, 5.884, 5.235], [4.022, 3.678, 9.498], [4.687, 8.528, 9.723], [3.431, 6.074, 7.907], [8.081, 10.798, 4.612], [8.621, 4.461, 2.365], [10.615, 7.194, 1.12]], "Sn": [[5.705, 7.7, 4.71], [7.575, 1.835, 3.969], [6.478, 2.208, 8.266], [7.028, 10.263, 6.292], [2.851, 9.328, 10.612]], "Zn": [[9.872, 0.538, 1.811], [1.585, 10.63, 2.765], [10.099, 4.137, 3.791], [7.862, 6.653, 6.583], [8.75, 10.148, 9.03], [1.542, 10.014, 5.434], [9.95, 6.634, 9.056]]}}, "structure_relaxed_by_dft": {"cubic_cell_side_angstrom": 10.782, "positions_angstrom": {"Ga": [[2.771, 8.281, 3.176], [0.011, 5.767, 5.966], [7.006, 5.471, 9.699], [10.543, 1.651, 10.011], [5.484, 4.325, 5.466], [5.6, 7.975, 8.202], [2.766, 5.404, 4.087], [10.396, 8.971, 0.477], [9.51, 4.607, 0.733], [2.97, 7.361, 6.434], [0.707, 9.393, 8.316], [5.471, 7.735, 1.078], [3.824, 4.211, 7.705], [4.673, 2.756, 2.862], [4.599, 0.268, 4.295], [2.283, 6.264, 9.266], [1.332, 6.197, 1.206], [0.729, 3.688, 8.067]], "In": [[2.08, 2.732, 5.394], [6.688, 5.119, 2.761], [9.897, 1.44, 6.43], [7.469, 2.367, 0.504], [3.111, 1.665, 9.572], [5.706, 10.401, 10.005], [10.336, 7.626, 3.216], [1.537, 2.905, 1.761], [7.307, 9.852, 2.594], [4.35, 4.492, 0.569]], "O": [[10.269, 2.35, 8.328], [6.341, 7.155, 2.74], [8.737, 5.72, 10.288], [1.309, 9.519, 1.161], [7.387, 8.323, 5.673], [0.283, 3.933, 6.266], [2.411, 2.929, 7.605], [3.517, 2.717, 1.371], [1.725, 6.258, 5.596], [9.327, 9.279, 2.149], [1.85, 10.588, 9.223], [7.751, 1.325, 6.943], [9.874, 0.051, 10.665], [9.834, 6.012, 4.369], [1.771, 8.743, 6.884], [5.373, 0.39, 5.957], [0.953, 8.936, 3.884], [3.921, 0.176, 0.206], [6.047, 3.481, 1.495], [9.599, 6.436, 7.166], [9.206, 2.627, 4.711], [1.734, 7.979, 9.557], [1.833, 6.632, 2.894], [1.37, 2.401, 10.436], [6.874, 9.475, 8.217], [5.661, 9.451, 3.794], [9.993, 10.343, 7.517], [3.739, 7.219, 4.452], [4.903, 1.073, 8.625], [4.745, 8.088, 6.577], [3.074, 10.048, 3.908], [8.072, 1.115, 2.114], [1.466, 3.948, 3.737], [2.802, 5.859, 0.196], [3.724, 8.282, 1.498], [4.324, 4.769, 2.991], [3.661, 4.459, 5.644], [9.466, 2.801, 0.268], [6.704, 6.504, 8.222], [6.374, 3.425, 4.158], [7.013, 3.621, 9.547], [0.977, 1.001, 5.641], [0.724, 5.304, 8.963], [5.83, 6.048, 0.281], [0.525, 1.367, 2.619], [0.438, 4.61, 1.345], [5.777, 1.149, 3.072], [6.582, 9.201, 0.751], [9.991, 8.55, 9.452], [7.358, 0.934, 9.754], [5.603, 3.663, 7.167], [3.625, 1.948, 4.223], [6.482, 5.865, 5.202], [4.052, 3.678, 9.481], [4.649, 8.502, 9.702], [3.462, 6.085, 7.886], [8.084, 10.763, 4.595], [8.607, 4.44, 2.354], [10.557, 7.176, 1.124]], "Sn": [[5.695, 7.684, 4.688], [7.563, 1.82, 3.964], [6.472, 2.192, 8.235], [7.047, 10.226, 6.28], [2.828, 9.328, 10.613]], "Zn": [[9.854, 0.533, 1.831], [1.559, 10.626, 2.823], [10.103, 4.115, 3.755], [7.843, 6.61, 6.546], [8.714, 10.14, 9.017], [1.525, 9.99, 5.463], [9.938, 6.629, 9.048]]}}, "run_times": ["r²SCAN response to a field in our DFT code, 4 runs (99 to 102 atoms): 28 to 32 s each on one H100."]}